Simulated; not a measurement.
{"title": "A matched pair for the selective deposition of Ru: Ru(EtCp)₂, with no inhibitor, on Ru(0001) and on ZrO₂", "precursor": "Ru(EtCp)₂ [bis(ethylcyclopentadienyl)ruthenium]", "co-reactant": "H₂ [hydrogen]", "series": ["Selective deposition: each precursor, with no inhibitor, on two surfaces. The first is bare Ru(0001), and the second is hydroxylated monoclinic ZrO₂(-111), with 4.5 bridging OH per nm²", "Selective deposition: Ru(EtCp)₂ [bis(ethylcyclopentadienyl)ruthenium], with no inhibitor, on two surfaces. The first is bare Ru(0001), and the second is each member in turn"], "method": "Plane-wave PAW DFT, on periodic slabs. Learned potentials quenched any glass and proposed the poses and paths, and r²SCAN+rVV10 refined the lowest, so it gives the structures, bond lengths and charges. The other functionals' energies are single points on those structures, with hybrids only where the slab has a gap. A lower pose or path may exist, and only a few sorts of first reaction were searched.", "known_errors": "Such calculations failed our test of whether they predict a measured selectivity. A kinetic rule, which we fixed beforehand, turned their energies into a call of growth on one surface, on the other, or with no selectivity. It was right for 22 of 50 published cases (44%), where always saying “no selectivity” is right for 25. Of the 25 selective cases it got 6 and had 3 backwards, and it called 9 of the other 25 selective. Where all the functionals agreed it was right for 19 of 38. On 24 further cases it got 11, as does that same guess. This tests the slabs, the energies and that rule together, and says nothing of any one energy's accuracy. The simpler comparisons of rates that are given here weren't tested themselves, and neither they nor the methods' agreement should be read as a forecast of whether or where a film grows. Each surface is one small, ideal patch, which is taken to stay as it is. A rate is that of the most reactive site that was found, however scarce, so a face with few such sites can seem as reactive as one with many. Steps, grain boundaries, dirt, later reactions, the precursor's decomposition in the gas and the growth of nuclei are left out, so a ratio of first steps' rates isn't a film's selectivity. This method's transition states missed our check against measurements: r²SCAN+rVV10 put 18 of 19, mostly of small molecules on silicon and metals, lower against the gas than experiments do, and was off by 0.38 eV on average (76% of their mean size, or 3.7 decades in a rate at 250 °C), and rev-vdW-DF2 by 0.30 eV (59%). A second check judged r²SCAN+rVV10's mean errors by pass marks that we fixed beforehand. Its measurements are mostly of small molecules, and its desorptions mostly of weakly bound ones, near 200 K. The 55 free-energy barriers to desorption from metals were 22% off, mostly too high, which passes, but is no better than guessing one value for all (rev-vdW-DF2 was 30% off, mostly too low, and misses). Without Au and Ag r²SCAN+rVV10's error is 32%, which would miss. The 31 on bare oxides and graphite were 18% off, which passes (rev-vdW-DF2 was 29% off, and misses). The 20 prefactors of desorption were 1.5 decades off, mostly too high, which only just passes, but is no better than guessing one value for all. The 16 free-energy barriers to a first reaction on metals were 26% off, mostly too low, which misses (rev-vdW-DF2 was 26% off, mostly too low, and misses). The 14 free-energy barriers to a layer's decomposition on metals were 51% off, mostly too high, which misses, and is no better than guessing one value for all (rev-vdW-DF2 was 50% off, and misses). The worst was four times too high, in a perfect layer that left its fragments no free site, and 3 more layers gave no value. The 10 chances that a precursor reacts at a collision were 4.2 decades off, too high in 8, which misses, and is no better than guessing one value for all (rev-vdW-DF2 was 4.0 decades off, too high in 8, and misses). About half of those references are our estimates from the dose that saturates a face, whereas the calculation is for its best site. The 12 chances that H₂ or CH₄ reacts at a collision with a metal were 1.6 decades off, too high in 12, which passes (rev-vdW-DF2 was 1.0 decades off, too high in 10, and passes). The 43 full layers' densities were 27% off, which misses. On metals the outcome was right for 42 of 43 molecules that react on heating, and 18 of 27 that leave whole, which misses. Another 5 of its slowest cases hadn't ended. No rate was checked for a precursor of Mo, Ru or Hf, on a native oxide, or for any precursor on a layer.", "definitions": "Energies are electronic ones, in eV, with no zero-point term. A binding energy, a top and a reaction energy count from the surface and the molecule apart, and are negative where they lie lower. A reaction's top is its highest saddle, or what stands in for one, and its products may lie higher still. Its barrier is that top above the whole molecule's bound state, as it's given. No barrier was searched between that state and the gas or a path's start, so the desorption barrier is taken as the binding's size. A reaction's values are those of the site where its path was followed, and its product may lie lower at another. A table of the fastest reaction's rates takes each method's own fastest at each temperature. A star marks what is bound to the surface, and ·H a molecule or ligand that has taken up a hydrogen.", "rates": {"about": "Rates are by transition-state theory, from each named method's energies on r²SCAN+rVV10's structures, with a value for each temperature. The spread is the range of the methods' logarithms. rev-vdW-DF2 and optB88-vdW are close kin, so their agreement shows little. Gases are ideal, with their translation, rigid rotation, symmetry number and spin. Calculated vibrations are r²SCAN+rVV10's harmonic ones, of the whole molecule and of the surface's light atoms that it engages. A small imaginary one counts as real, and any under 50 cm⁻¹ is raised to that. Estimated vibrations come from a rule of ours, which turns a gas's rigid motions into soft vibrations and is fitted to calculated ones, so their prefactors are only typical ones. On 919 calculated states, most of them outside that fit, it misses the free energy's thermal part by 12% on average (about 13-fold in a rate at 280 °C), and by far more with bulky ligands, so it's shifted to match a like calculated state where there is one. Every site is taken to cover 0.2 nm², to match the calculated one, to ignore its neighbours and to trap each molecule that strikes it while it's empty. Desorption follows from that by detailed balance. “At once” marks a constant over kT/h, about 10¹³ s⁻¹, where this theory fails and no spread is given. A reaction's rate is how fast an unreacted site is converted for good, if that were its only reaction. A product can fall back until its by-product leaves, or until a further step uses it up, which is assumed to take a second. Only the time that a site spends unreacted is counted, so a rate can exceed that step's. An H atom that splits off an arriving molecule on a metal is assumed not to return. The rate includes the wait for a molecule, so it can't exceed the collisions, and methods that all reach that limit may still differ on the barrier. Tunnelling, other conformers and a weakly bound molecule's free gliding are left out, so the spread isn't the whole error. These are single steps on an ideal face, and not rates of growth.", "celsius": [150, 250, 350], "pressures_Pa": {"precursor": 10, "co-reactant": 100}}, "surfaces": {"Ru(0001)": {"is": "bare Ru(0001)", "work_function_eV": {"r²SCAN+rVV10": 5.15}}, "ZrO₂": {"is": "hydroxylated monoclinic ZrO₂(-111), with 4.5 bridging OH per nm²", "note": "Every OH bridges two Zr, whereas half of those on the like face of HfO₂ are terminal, so the two differ in their sites as well as their cation.", "slab's_band_edges_from_the_vacuum_eV": {"r²SCAN+rVV10": {"highest_filled": -6.52, "lowest_empty": -2.09}, "HSE06-D3(BJ)": {"highest_filled": -7.22, "lowest_empty": -1.67}}}}, "precursor_on_the_clean_surfaces": {"Ru(0001)": {"doubts": ["Some of these results are doubtful; see the notes after them."], "whole_molecule": {"shortest_distances_Å": {"its Ru to the face's Ru": 2.56, "its C to the face's Ru": 2.14}, "its_most_stretched_bond": "Ru–C, by 114%", "bader_charge_of_the_bound_molecule_e": -0.38, "binding_energy_eV": {"r²SCAN+rVV10": -3.15, "rev-vdW-DF2": -2.7, "optB88-vdW": -2.62, "spread": "0.53 eV (17%)"}, "vibrations": "calculated", "desorption": {"log10_prefactor_per_second_at_250_C": 18.1, "log10_rate_constant_per_second": {"r²SCAN+rVV10": [-20.3, -13.0, -8.0], "rev-vdW-DF2": [-15.0, -8.6, -4.3], "optB88-vdW": [-14.0, -7.9, -3.7], "spread": [6.3, 5.1, 4.3]}}}, "fastest_reaction_by_r²SCAN+rVV10_at_250_C": {"equation": "Ru(EtCp)₂ → C₁₄H₁₇Ru* + H*, by C–H scission", "doubts": ["Its top is the highest structure on the lowest way through all that DFT's search calculated, and may be no true saddle.", "Some of these results are doubtful; see the notes after them."], "sort": "scission of one of its C–H bonds", "lengths_at_its_top_Å": {"C–H, parting": 1.44}, "bader_charge_of_the_gas's_atoms_at_its_end_e": -0.59, "barrier_eV": {"r²SCAN+rVV10": 0.21, "rev-vdW-DF2": 0.18, "optB88-vdW": 0.22, "spread": "0.04 eV (19%)"}, "vibrations": "calculated", "log10_prefactor_per_second_at_250_C": 13.0, "notes_on_the_results": {"doubts": ["An approximate top stands in for its transition state, so its rate is rough.", "On its path the molecule comes near its periodic image, so the values include that contact."]}}, "log10_rate_of_the_fastest_reaction_per_site_per_second": {"r²SCAN+rVV10": [4.2, 4.1, 4.1], "rev-vdW-DF2": [4.2, 4.1, 4.1], "optB88-vdW": [4.2, 4.1, 4.1], "spread": [0.0, 0.0, 0.0]}, "other_reactions": [{"equation": "Ru(EtCp)₂ → Ru(EtCp)* + EtCp*", "no_result": "DFT followed it, but its top, its product or its rate was unsound, so its values are left out. As calculated it wasn't clearly faster than those that are given, though it might be."}], "notes_on_the_results": {"doubts": ["The bound molecule comes within 2.3 Å of its periodic image, so its energy includes that contact.", "The bound molecule has a bond far longer than in the gas (Ru–C, by 114%), so it's only loosely called whole. Its binding, and the barriers that count from it, are those of a molecule that has already opened or partly come apart."]}}}, "co_reactant_on_the_clean_surface": {"Ru(0001)": {"doubts": ["Some of these results are doubtful; see the notes after them."], "whole_molecule": {"shortest_distances_Å": {"its H to the face's Ru": 1.7}, "its_most_stretched_bond": "H–H, by 28%", "bader_charge_of_the_bound_molecule_e": -0.07, "binding_energy_eV": {"r²SCAN+rVV10": -0.68, "rev-vdW-DF2": -0.51, "optB88-vdW": -0.43, "spread": "0.25 eV (37%)"}, "vibrations": "calculated", "desorption": {"log10_prefactor_per_second_at_250_C": 14.7, "log10_rate_constant_per_second": {"r²SCAN+rVV10": [7.1, 8.5, 9.5], "rev-vdW-DF2": [9.1, 10.2, 10.9], "optB88-vdW": [10.1, 11.0, 11.6], "spread": [3.0, 2.5, 2.1]}}}, "fastest_reaction_by_r²SCAN+rVV10_at_250_C": {"equation": "H₂ → H* + H*", "doubts": ["Some of these results are doubtful; see the notes after them."], "sort": "scission of its H–H bond", "lengths_at_its_top_Å": {"H–H, parting": 1.17}, "bader_charge_of_the_gas's_atoms_at_its_end_e": -0.56, "barrier_eV": {"r²SCAN+rVV10": 0.02, "rev-vdW-DF2": 0.03, "optB88-vdW": 0.04, "spread": "0.02 eV"}, "top_eV": {"r²SCAN+rVV10": -0.66, "rev-vdW-DF2": -0.48, "optB88-vdW": -0.38, "spread": "0.28 eV (42%)"}, "reaction_energy_eV": {"r²SCAN+rVV10": -1.38, "rev-vdW-DF2": -1.17, "optB88-vdW": -1.04, "spread": "0.34 eV (25%)"}, "vibrations": "calculated", "notes_on_the_results": {"doubts": ["By r²SCAN+rVV10 at 250 °C its H could return within a second, so its rate holds only if that H is carried off."]}}, "log10_rate_of_the_fastest_reaction_per_site_per_second": {"r²SCAN+rVV10": [6.3, 6.2, 6.2], "rev-vdW-DF2": [6.3, 6.2, 6.2], "optB88-vdW": [6.3, 6.2, 6.2], "spread": [0.0, 0.0, 0.0]}, "notes_on_the_results": {"doubts": ["The bound molecule has a bond far longer than in the gas (H–H, by 28%), so it's only loosely called whole."]}}}, "co_reactant_on_what_the_precursor_leaves_at_250_C": {"ZrO₂": {"the_fragment": "It's the product of O–H* + Ru(EtCp)₂ → O–Ru(EtCp)* + EtCpH. The fragment is taken as given. By r²SCAN+rVV10 at 250 °C and 10 Pa it forms at 10^-9.7 s⁻¹ for each site. That first reaction has doubts of its own. An atom that is called the face's may be the fragment's.", "cell": "1.33 nm², 142 atoms before the gas, 1×1 k-points and 540 eV", "whole_molecule": {"shortest_distances_Å": {"its H to the face's Zr": 2.6}, "bader_charge_of_the_bound_molecule_e": 0.0, "binding_energy_eV": {"r²SCAN+rVV10": -0.15, "rev-vdW-DF2": -0.11, "optB88-vdW": -0.14, "HSE06-D3(BJ)": -0.16, "ωB97M-V": -0.17, "spread": "0.06 eV (40%)"}, "vibrations": "calculated", "desorption": {"log10_rate_constant_per_second": {"r²SCAN+rVV10": ["at once", "at once", "at once"], "rev-vdW-DF2": ["at once", "at once", "at once"], "optB88-vdW": ["at once", "at once", "at once"], "HSE06-D3(BJ)": ["at once", "at once", "at once"], "ωB97M-V": ["at once", "at once", "at once"]}}}, "fastest_reaction_by_r²SCAN+rVV10_at_250_C": {"equation": "Ru(EtCp)* + H₂ → RuH(EtCp)* + H*, with that H on an atom that held the fragment", "doubts": ["Some of these results are doubtful; see the notes after them."], "sort": "scission of its H–H bond across the fragment's bond to the face", "lengths_at_its_top_Å": {"H–H, parting": 1.05, "H–O, forming": 1.37, "Ru–H, forming": 1.71}, "bader_charge_of_the_gas's_atoms_at_its_end_e": 0.19, "reaction_energy_eV": {"r²SCAN+rVV10": -0.08, "rev-vdW-DF2": 0.03, "optB88-vdW": 0.03, "HSE06-D3(BJ)": -0.16, "ωB97M-V": -0.21, "spread": "0.24 eV"}, "vibrations": "calculated", "log10_prefactor_per_second_at_250_C": 11.6, "notes_on_the_results": {"doubts": ["By r²SCAN+rVV10 at 250 °C its product mostly falls back, so its rate rests on the assumed further step, and would be higher if that is quicker.", "One of its bonds parts where no saddle was located, so its saddle is that of another stage.", "A path with a saddle 0.60 eV lower was passed over, for its poorer product or its other stages.", "Its reaction energy is that of a lower form of the product, to which no way was calculated."]}}, "other_reactions": [{"equation": "Ru(EtCp)* + H₂ → RuH* + EtCpH", "notes_on_the_results": {"doubts": ["No path was found."]}}]}}, "comparison": {"about": "These are calculated steps on ideal slabs, and no forecast of whether or where a film grows, even where the methods agree. A rule that we built on such steps called 22 of 50 published cases of selective deposition rightly (44%), where always saying “no selectivity” gets 25. What follows comes from the same states as the rates above. The precursor's uptake is how often an empty site gains it for at least a second. Where the bound molecule stays that long, every collision is assumed to count, less any that a calculated saddle before that state turns back. Otherwise it's the collisions times the chance of its likeliest reaction that leaves its central atom there. It has a range where a product can fall back or carry that atom off, or where the whole molecule, if it ignored its neighbours, would fill most sites but leaves within a second, as the further step that uses that state up takes a second or no time. Where r²SCAN+rVV10 has a by-product leave within that second, its calculated exit is the further step, and gives no range.", "log10_of_the_precursor's_uptake_on_Ru(0001)_over_that_on_ZrO₂": {"r²SCAN+rVV10": [15.7, 13.8, 12.5], "rev-vdW-DF2": [16.9, 14.8, 13.3], "optB88-vdW": [12.7, 11.4, 10.4], "spread": [4.2, 3.4, 2.9]}, "at_250_C": "By r²SCAN+rVV10, on Ru(0001) the precursor binds by 3.2 eV and stays, and is assumed to be taken up at every collision, which is an upper limit, as any barrier on its way in is left out. On Ru(0001) its bound state already has a bond far longer than in the gas, and so is partly reacted. On ZrO₂ the precursor is taken up by reacting (O–H* + Ru(EtCp)₂ → O–Ru(EtCp)* + EtCpH), at about 10^-10 s⁻¹. On ZrO₂ part of that reaction's way has no calculated top, so the rate may be too high. Its calculated uptake is at least tenfold faster on Ru(0001) by all 3 methods."}}